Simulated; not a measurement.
{"formula": "Mn2TiGa", "space_group": "P4/mmm", "property": "core-level shift in X-ray photoemission", "of": {"line": "Ga 2p", "reference": "gallium, in space group 64"}, "method": {"name": "r²SCAN without spin–orbit coupling, with a core electron lifted to the Fermi level on one atom in a supercell of 32 atoms, and the valence electrons relaxed (ΔSCF). Our own script subtracts the reference crystal's result", "program": "VASP 6.6.1", "known_error": "Our only tests on magnets were ten lines of Fe, Co, Ni, NiO, Co₃Sn₂S₂, CuBi₂O₄ and VN (to which r²SCAN gives moments), of which divalent Cu's lay 1.5 eV below the measured one, and the others from 0.7 below to 0.4 above, while in ionic oxides without moments most lines were about 1 eV too high."}, "notes": ["A positive shift is a higher binding energy than the reference's. The initial-state part is from the level's depth in the ground state, and the screening part is positive where the hole is screened less well than in the reference. Satellites, vibrations and surfaces are left out.", "The level's depth is from the crystal's own cell, and the screening part from two runs of the supercell with the same settings, with the hole and without. There the hole's atom is a species of its own, and the others may have softer PAW files.", "The reference was calculated at its measured structure.", "The remaining notes are on the crystal's structure and ground state.", "r²SCAN can give a metal moments that are too large, or that the real one lacks, and can choose the wrong order."], "structure": {"cell": {"a": 4.046, "c": 3.321}, "sites": [["Mn", "2e", 0, 0.5, 0.5], ["Ti", "1a", 0, 0, 0], ["Ga", "1c", 0.5, 0.5, 0]], "relaxed_in": "r²SCAN", "starting_structure": "a calculated one from the Open Quantum Materials Database"}, "values": {"binding_energy_from_the_fermi_level_eV": 1115.9, "binding_energy_shift_eV": -0.5, "initial_state_part_eV": -0.52, "screening_part_eV": 0.02, "counted_from": "the Fermi level", "reference_counted_from": "the Fermi level"}, "ground_state": {"method": "r²SCAN", "program": "our DFT code", "energy_above_hull_meV_per_atom": 10, "magnetic_order": "ferrimagnetic"}, "notes_on_the_results": {"notes": ["The spins were started in the crystal's ferrimagnetic order. The reference, gallium, is calculated with no moments allowed, so any shift includes what the moments themselves do."]}, "run_times": {"this_property": ["VASP, r²SCAN ground state with its core levels, 2 runs (4 atoms): 2.0 min (2,700 k-points) and 3.8 min (3,744 k-points, spin-polarised) on 16 vCPUs (AMD EPYC).", "VASP, r²SCAN ΔSCF core-level binding energy from a ground state and a core-hole run, 2 runs (32 atoms): 2.7 min (36 k-points) and 12 min (75 k-points, spin-polarised) on 16 vCPUs (AMD EPYC).", "Together these used 5.6 vCPU-hours.", "Its runs, timed or not, include those on its reference."]}}